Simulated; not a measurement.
{"formula": "Pd(IO3)2", "space_group": "Pbca", "property": "each d shell's own U and V, and the gap and moments with them", "method": {"name": "linear response for U and V, starting from the crystal as relaxed in r²SCAN+rVV10", "program": "dft", "settings": {"element": "Pd"}, "run_in": "PBEsol+U+V", "as_run": ["The DFT code calculated U and V by linear response in PBEsol, without spin and with no atom moved, and repeated that until they were self-consistent."], "by_quantity": ["band gap: PBEsol with its own U and V"], "in_general": "U, the repulsion within a d shell, and V, that with the ligands' p shells, come from their occupations' response to shifted levels, self-consistently in PBEsol, on the ground state's structure and magnetic order. A U belongs to its functional and orbitals, here the 2+ ions'. Gaps missed measured ones by 0.7 eV on average. A 3d oxide's valence top can be falsely O p, as in LiCoO₂. The DFT code calculates the states, their responses and each U and V. Our own scripts take means, gaps and orbitals' shares from its outputs, and the middle of any V that it gives only as a range.", "caveats": ["U and V are calculated, but the orbitals on which they act were chosen here partly for giving gaps nearer to some measured ones, perhaps including this crystal's."]}, "notes": ["The DFT code calculated U and V by linear response in PBEsol, without spin and with no atom moved, and repeated that until they were self-consistent."], "structure": {"cell": {"a": 5.858, "b": 5.947, "c": 14.876}, "sites": [["Pd", "4a", 0, 0, 0], ["I", "8c", 0.0355, 0.076, 0.3482], ["O", "8c", 0.1178, 0.6764, 0.6054], ["O", "8c", 0.1849, -0.0138, 0.4495], ["O", "8c", 0.2429, 0.7216, 0.2853]], "relaxed_in": "r²SCAN+rVV10", "starting_structure": "a measured one from the Crystallography Open Database"}, "values": {"mean_U_by_linear_response_in_eV": 8.01, "mean_V_to_the_ligands_by_linear_response_in_eV": 1.48, "band_gap_by_PBEsol+U+V_in_eV": 2.85, "largest_moment_of_an_atom_by_PBEsol+U+V_in_μB": 0, "d_share_of_the_valence-band_top_by_PBEsol+U+V_in_%": 12}, "notes_on_the_results": {"notes": ["U: Pd 8.01 eV. V: Pd–O 1.46 to 1.51 eV at 2.00 Å.", "Raising the d levels of one Pd atom drives electrons out of its shell at 0.127 per eV with the potential held, and at 0.0670 once the other electrons have responded. U is roughly the difference of those two rates' reciprocals.", "Occupations of the natural d orbitals, out of 1: Pd, 8.58 electrons, 0.99 × 3, 0.96, 0.37 of each spin.", "Band gap: U and V give 2.85 eV, the same U alone gives 2.78 eV, and plain PBEsol gives 1.00 eV.", "Within 0.3 eV of the k-mesh's band edges, the valence band is 80% O p and 12% Pd d, and the conduction band 39% I p, 24% O p, 22% Pd d and 15% other orbitals. Here d is counted on the 2+ ions' orbitals, and the other orbitals are all the rest, such as s bands and the other cations' empty shells. So large a U sinks the filled d levels too far: the top came out mostly O p even in oxides whose real top is a 3d shell's, such as LiCoO₂, so this can't show whether the real top is d or p."]}, "run_times": {"this_calculation": ["PBEsol+U+V self-consistent Hubbard parameters by DFPT with ground states and bands (36 atoms, 4 k-points, 9-point q-mesh): 8.1 min on 32 vCPUs (AMD EPYC)."]}}